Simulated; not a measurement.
{"formula": "CaTb5Al3", "space_group": "P6_3/mcm", "property": "a calculation that gave no result", "of": {"calculation": "a search for hops in a learned potential", "settings": {"ion": "Tb", "by": "vacancy"}}, "method": {"name": "a search for hops in a learned potential, for the crystal as relaxed in r²SCAN", "program": "UPET 0.3.1, and our DFT code"}, "notes": ["The remaining notes are on the crystal's structure and ground state.", "Tb is calculated as trivalent, with its 4f electrons held in the core, so their moment and levels are left out. Its PAW file is pslibrary's, regenerated with an added f projector that was set by agreement with VASP."], "structure": {"cell": {"a": 9.113, "c": 6.673}, "sites": [["Ca", "2b", 0, 0, 0], ["Tb", "4d", "1/3", "2/3", 0], ["Tb", "6g", 0.3314, 0, 0.25], ["Al", "6g", 0.662, 0, 0.25]], "relaxed_in": "r²SCAN", "starting_structure": "a calculated one from the Alexandria database"}, "ground_state": {"method": "r²SCAN", "program": "our DFT code", "energy_above_hull_meV_per_atom": 19, "magnetic_order_without_4f_moments": "none"}, "notes_on_the_results": {"notes": ["No barrier is given for Tb by vacancies, since the lowest path that was found between Tb's own sites needs a hop of 3.47 Å, while Al's lie 3.01 Å from them, so that a cycle of jumps through those, which isn't tried, may be lower. So DFT had no sound path to calculate. The search ran in the learned potential PET-OMat, in a supercell of 54 atoms that repeats every 11.3 Å, with the crystal's lattice held. The vacancy and its saddles were then relaxed again in a cell of 216 atoms (19.4 Å), whose energies are given. The vacancy is lowest at Tb2. It is 0.11 eV higher at Tb1. Energies are counted from the vacancy's lowest form. The vacancy's lowest hops are one from Tb2 to Tb1, of 3.47 Å, with its saddle at 0.50 eV; one from Tb1 to Tb1, of 3.34 Å along c, at 1.16 eV (0.81 in the smaller cell). Of 4 candidate hops, 2 were followed to a saddle. As the potential relaxes them, without DFT, the hops that it followed to a saddle cross the crystal in all three directions at 0.50 eV, which fails a check and may be far off. That figure doesn't count as a value. Every barrier, place, length and energy here, but the perfect crystal's, comes from structures that the learned potential relaxed and DFT didn't. Within one search, any second potential only recalculates the energies, with no atom moved, and its figures aren't given here."]}, "run_times": {"this_calculation": ["The learned potential PET-OMat, relaxations and nudged elastic bands for a vacancy's hops, then single points of the smaller cell in MACE-MPA-0 (53 atoms, at least 2 paths, minima and saddles relaxed again with 215 atoms): 2.4 min on 16 vCPUs (AMD EPYC)."]}}